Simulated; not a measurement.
{"formula": "NaLi2AsO4", "space_group": "Pmn2_1", "property": "phonon spectrum", "method": {"name": "harmonic phonons by finite displacements in r²SCAN", "program": "The DFT code for the forces and phonopy 4.13 for the interpolation, with our own scripts for the force constants and sums", "known_error": "In our tests of r²SCAN on insulators without moments, the highest optical frequency at Γ, without any longitudinal shift, was typically 1.3% from the measured one (91 crystals) and the entropy at 298 K 1.2% (62), with nine in ten within about 6 and 4%, but one soft polar mode was 30% too low."}, "notes": ["The force constants are from frozen waves at 8 distinct wavevectors, on a superlattice that is at least 10 Å across.", "The LO–TO splitting is from Born charges and ε∞ found by perturbation theory with r²SCAN.", "The optical frequencies at Γ are without the shift of the longitudinal modes.", "The sums over the modes are given whether or not the crystal survives to each temperature, and leave out anharmonicity and thermal expansion.", "An instability between the calculated wavevectors could be missed, as could a weak one to a uniform strain.", "The Debye temperature is that of a Debye spectrum with the same mean frequency, and can lie far from the usual one, which rests on the sound waves.", "The dispersion's lines are in the reciprocal axes of the conventional cell, and run from Γ up to the wave that doubles the primitive cell. A point with * is interpolated, which is least sure for the lowest branches, and can make a real mode imaginary. At ζ = 0 the longitudinal modes have their shift for that direction.", "Wavevectors q are in the reciprocal axes of the conventional cell.", "The remaining notes are on the crystal's structure and ground state.", "The gap in r²SCAN is typically 20 to 30% too narrow, by our tests."], "structure": {"cell": {"a": 6.999, "b": 5.174, "c": 5.025}, "sites": [["Na", "2a", 0, 0.2149, 0], ["Li", "4b", 0.2497, 0.3209, 0.4847], ["As", "2a", 0, 0.8105, 0.4751], ["O", "2a", 0, 0.1332, 0.5384], ["O", "2a", 0, 0.7691, 0.1399], ["O", "4b", 0.1977, 0.6722, 0.6044]], "relaxed_in": "r²SCAN", "starting_structure": "a calculated one from the Materials Project"}, "values": {"has_imaginary_modes": false, "highest_frequency_cm-1": 899, "optical_frequencies_at_gamma_cm-1": [116, 126, 140, 142, 160, 171, 192, 194, 200, 207, 214, 214, 287, 307, 311, 325, 345, 348, 356, 367, 379, 390, 392, 396, 412, 424, 431, 433, 440, 457, 458, 466, 471, 476, 479, 492, 499, 791, 793, 799, 802, 823, 828, 849, 856], "highest_longitudinal_frequency_at_gamma_cm-1": 899, "frequencies_at_zone_boundary_cm-1": {"q = (0, 1/2, 0)": [74, 84, 91, 103, 106, 127, 129, 153, 173, 174, 182, 192, 215, 240, 244, 246, 306, 311, 320, 336, 337, 344, 368, 372, 399, 400, 406, 411, 417, 418, 443, 457, 460, 462, 469, 469, 479, 490, 520, 569, 795, 797, 806, 820, 826, 842, 849, 876], "q = (1/2, 1/2, 0)": [75, 75, 102, 102, 129, 129, 160, 160, 183, 183, 199, 199, 223, 223, 242, 242, 277, 277, 328, 328, 353, 353, 367, 367, 394, 394, 413, 413, 419, 419, 441, 441, 451, 451, 476, 476, 485, 485, 548, 548, 796, 796, 808, 808, 833, 833, 870, 870], "q = (0, 0, 1/2)": [76, 76, 108, 108, 120, 120, 144, 144, 157, 157, 180, 180, 220, 220, 229, 229, 305, 305, 334, 334, 336, 336, 377, 377, 389, 389, 405, 405, 437, 437, 446, 446, 448, 448, 481, 481, 510, 510, 536, 536, 795, 795, 828, 828, 837, 837, 851, 851], "q = (1/2, 0, 0)": [87, 87, 90, 90, 126, 126, 149, 149, 177, 177, 215, 215, 234, 234, 245, 245, 268, 268, 340, 340, 352, 352, 362, 362, 406, 406, 408, 408, 439, 439, 441, 441, 453, 453, 460, 460, 482, 482, 539, 539, 795, 795, 798, 798, 832, 832, 884, 884], "q = (1/2, 0, 1/2)": [88, 88, 102, 102, 135, 135, 145, 145, 166, 166, 200, 200, 229, 229, 234, 234, 258, 258, 335, 335, 354, 354, 367, 367, 379, 379, 405, 405, 435, 435, 446, 446, 455, 455, 468, 468, 524, 524, 534, 534, 795, 795, 824, 824, 830, 830, 862, 862], "q = (1/2, 1/2, 1/2)": [100, 100, 116, 116, 139, 139, 152, 152, 169, 169, 186, 186, 219, 219, 230, 230, 241, 241, 328, 328, 352, 352, 359, 359, 371, 371, 395, 395, 423, 423, 449, 449, 492, 492, 501, 501, 509, 509, 533, 533, 810, 810, 822, 822, 843, 843, 847, 847], "q = (0, 1/2, 1/2)": [100, 100, 123, 123, 126, 126, 146, 146, 159, 159, 184, 184, 197, 197, 216, 216, 298, 298, 318, 318, 336, 336, 348, 348, 389, 389, 391, 391, 442, 442, 460, 460, 470, 470, 507, 507, 519, 519, 525, 525, 808, 808, 822, 822, 836, 836, 852, 852]}, "dispersion_cm-1": {"(ζ, 0, 0)": {"ζ = 0": [0, 0, 0, 116, 126, 140, 142, 160, 171, 192, 194, 200, 209, 214, 214, 287, 311, 315, 325, 345, 350, 356, 367, 379, 390, 392, 396, 412, 431, 433, 434, 440, 457, 461, 466, 476, 479, 492, 499, 556, 791, 793, 799, 802, 828, 849, 856, 899], "ζ = 1/4*": [46, 46, 74, 120, 125, 133, 135, 163, 174, 187, 193, 210, 214, 218, 228, 278, 290, 299, 325, 345, 349, 355, 363, 377, 388, 400, 406, 422, 428, 433, 438, 440, 457, 461, 461, 465, 475, 492, 517, 552, 792, 795, 798, 801, 829, 839, 869, 895], "ζ = 1/2": [87, 87, 90, 90, 126, 126, 149, 149, 177, 177, 215, 215, 234, 234, 245, 245, 268, 268, 340, 340, 352, 352, 362, 362, 406, 406, 408, 408, 439, 439, 441, 441, 453, 453, 460, 460, 482, 482, 539, 539, 795, 795, 798, 798, 832, 832, 884, 884]}, "(0, ζ, 0)": {"ζ = 0": [0, 0, 0, 116, 126, 140, 142, 165, 192, 192, 194, 200, 207, 214, 215, 287, 307, 311, 325, 345, 348, 357, 367, 379, 390, 392, 404, 412, 424, 431, 433, 457, 458, 466, 471, 476, 479, 489, 492, 555, 791, 793, 801, 823, 825, 828, 856, 890], "ζ = 1/4*": [40, 61, 70, 118, 124, 133, 144, 154, 158, 183, 193, 193, 214, 216, 236, 275, 306, 314, 323, 335, 342, 358, 363, 375, 396, 400, 402, 412, 415, 422, 445, 456, 458, 464, 469, 478, 481, 482, 508, 563, 794, 798, 801, 822, 824, 835, 853, 884], "ζ = 1/2": [74, 84, 91, 103, 106, 127, 129, 153, 173, 174, 182, 192, 215, 240, 244, 246, 306, 311, 320, 336, 337, 344, 368, 372, 399, 400, 406, 411, 417, 418, 443, 457, 460, 462, 469, 469, 479, 490, 520, 569, 795, 797, 806, 820, 826, 842, 849, 876]}, "(0, 0, ζ)": {"ζ = 0": [0, 0, 0, 116, 127, 140, 143, 160, 171, 192, 200, 207, 212, 214, 214, 287, 307, 311, 325, 348, 348, 356, 368, 379, 390, 396, 406, 412, 424, 433, 437, 440, 457, 458, 471, 476, 479, 492, 499, 552, 791, 799, 802, 819, 823, 849, 856, 878], "ζ = 1/4*": [40, 62, 93, 115, 118, 126, 143, 145, 168, 178, 181, 197, 200, 227, 228, 256, 306, 313, 327, 341, 342, 350, 368, 378, 389, 397, 403, 405, 429, 437, 444, 446, 451, 453, 478, 482, 488, 505, 510, 550, 792, 798, 815, 822, 827, 846, 850, 870], "ζ = 1/2": [76, 76, 108, 108, 120, 120, 144, 144, 157, 157, 180, 180, 220, 220, 229, 229, 305, 305, 334, 334, 336, 336, 377, 377, 389, 389, 405, 405, 437, 437, 446, 446, 448, 448, 481, 481, 510, 510, 536, 536, 795, 795, 828, 828, 837, 837, 851, 851]}}, "density_of_states": {"bin_width_cm-1": 50, "percent_of_modes": [0, 5, 10, 9, 9, 4, 8, 11, 10, 11, 6, 1, 0, 0, 0, 3, 11, 4]}, "mean_frequency_cm-1": 398, "mean_frequency_by_element_cm-1": {"Na": 197, "Li": 421, "As": 329, "O": 455}, "debye_temperature_of_the_mean_frequency_K": 764, "widest_gap_cm-1": 222, "branch_groups": [{"branches": 40, "range_cm-1": [0, 569], "kinetic_energy_percent": {"O": 43, "Li": 30, "Na": 15, "As": 12}}, {"branches": 8, "range_cm-1": [791, 899], "kinetic_energy_percent": {"O": 84, "As": 15}}], "zero_point_energy_meV_per_atom": 74.1, "vibrational_free_energy_meV_per_atom": {"50 K": 74, "100 K": 73, "200 K": 65, "298 K": 50, "600 K": -29, "1000 K": -189}, "vibrational_entropy_J_per_K_mol_atoms": {"50 K": 1.0, "100 K": 4.0, "200 K": 11.2, "298 K": 17.6, "600 K": 32.1, "1000 K": 44.1}, "isochoric_heat_capacity_J_per_K_mol_atoms": {"50 K": 2.4, "100 K": 6.8, "200 K": 14.1, "298 K": 18.2, "600 K": 22.7, "1000 K": 24.1}, "isochoric_specific_heat_at_298_K_J_per_g_K": 0.826, "mean_on_site_force_constant_N_per_m": {"Na": 63, "Li": 76, "As": 821, "O": 258}, "rms_displacement_along_one_axis_at_298_K_Å": {"Na": 0.126, "Li": 0.11, "As": 0.078, "O": 0.1}, "rms_displacement_along_one_axis_at_0_K_Å": {"Na": 0.068, "Li": 0.08, "As": 0.037, "O": 0.06}, "rms_displacement_by_axis_at_298_K_Å": {"Na": {"a": 0.095, "b": 0.148, "c": 0.129}, "Li": {"a": 0.109, "b": 0.111, "c": 0.111}, "As": {"a": 0.072, "b": 0.083, "c": 0.079}, "O": {"a": 0.092, "b": 0.106, "c": 0.101}}}, "ground_state": {"method": "r²SCAN", "program": "dft", "energy_above_hull_meV_per_atom": 0, "magnetic_order": "none"}, "notes_on_the_results": {"notes": ["The zone's boundary is listed only where a wave doubles the cell. The softest mode there has 41% of its kinetic energy on As, 32% on O and 22% on Na, and moves the atoms mostly along c."]}, "run_times": {"this_property": ["r²SCAN single point, 29 runs (16 atoms, 64 k-points): 12 to 17 s each on 4 vCPUs (AMD EPYC), summing to 7.3 min.", "r²SCAN single point, 90 runs (32 atoms, 32 k-points): 9 to 14 s each on 16 vCPUs (AMD EPYC), summing to 16 min.", "r²SCAN DFPT permittivity and Born charges with their ground state (16 atoms, 72 k-points, further k-points of its own for the field's response): 12 s on 16 vCPUs (AMD EPYC).", "phonopy, phonon spectrum and thermal properties from given force constants (16 atoms): 3 s on 4 vCPUs (AMD EPYC).", "phonopy, phonon density of states from given force constants (16 atoms): 2 s on 4 vCPUs (AMD EPYC).", "phonopy, phonon dispersion from given force constants (16 atoms): 2 s on 4 vCPUs (AMD EPYC).", "Together these used 4.9 vCPU-hours."]}}